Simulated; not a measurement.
{"formula": "Sm3Tb5N8", "space_group": "R-3m", "property": "band gap", "method": {"name": "HSE06, without phonons or spin–orbit coupling", "program": "our DFT code", "known_error": "In our tests on six semiconductors with 4f electrons in the core, HSE06's gap was narrower than the measured one, mostly an edge of absorption, by 0.35 eV on average and by up to 0.6."}, "notes": ["Real 4f levels can lie within the gap, and absorb light below it.", "The remaining notes are on the crystal's structure and ground state.", "Sm and Tb are calculated as trivalent, with their 4f electrons held in the core, so those moments and levels are left out. Their PAW files are pslibrary's, regenerated with an added f projector that was set by agreement with VASP.", "Sm's empty 4f level may really lie below the conduction band, and narrow the gap."], "structure": {"cell": {"a": 7.035, "c": 17.235}, "sites": [["Sm", "9d", 0.5, 0, 0.5], ["Tb", "3a", 0, 0, 0], ["Tb", "3b", 0, 0, 0.5], ["Tb", "9e", 0.5, 0, 0], ["N", "6c", 0, 0, 0.2519], ["N", "18h", 0.1654, 0.8346, 0.5846]], "relaxed_in": "r²SCAN", "starting_structure": "a calculated one from the Alexandria database"}, "values": {"band_gap_eV": 0.72, "gap_type": "direct", "valence_top_at": "Γ", "conduction_bottom_at": "Γ", "least_direct_gap_eV": 0.72}, "ground_state": {"method": "r²SCAN", "program": "our DFT code", "energy_above_hull_meV_per_atom": 7, "band_gap_eV": 0.25, "magnetic_order_without_4f_moments": "none"}, "run_times": {"this_property": ["Our DFT code, HSE06 single point (16 atoms, 4×4×4 k-mesh): 71 s on 16 vCPUs (Intel Xeon).", "Our DFT code, HSE06 single point with band energies (16 atoms, 4×4×4 k-mesh, bands at 3 k-points): 4.7 min on 16 vCPUs (Intel Xeon).", "Together these used 94 vCPU-minutes."]}}